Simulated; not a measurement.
{"formula": "C15H15NO", "space_group": "P2_1", "property": "effective masses", "method": {"name": "r²SCAN+rVV10 without spin–orbit coupling or phonons, as the bare bands' conductivity masses, averaged over each edge's carriers at 300 K", "program": "The DFT code and BoltzTraP2 26.3.1"}, "notes": ["A carrier's mass is the harmonic mean over directions.", "The distance to the next band is the least at one k-point, among the states within 0.1 eV of the edge.", "Coordinates of k are in the reciprocal axes of the conventional cell.", "The remaining notes are on the crystal's structure and ground state.", "In a crystal of molecules, the gap in r²SCAN+rVV10 was typically 35 to 45% narrower than by G₀W₀ in our tests."], "values": {"electron_mass_mₑ": 4.5, "electron_masses_by_direction_mₑ": {"at 8° from the normal to the bc plane": 3.5, "along b": 4.7, "at 8° from c": 5.8}, "electron_density_of_states_mass_mₑ": 4.2, "effective_density_of_conduction_states_at_300_K_per_cm3": 2.1e+20, "conduction_bottom_at": "zone-boundary point k = (0.5, 0, −0.5)", "distance_to_the_next_conduction_band_eV": 0.0, "hole_mass_mₑ": 13, "hole_masses_by_direction_mₑ": {"along b": 9.2, "at 13° from [101]": 12, "at 2° from [10−1]": 22}, "hole_density_of_states_mass_mₑ": 12, "effective_density_of_valence_states_at_300_K_per_cm3": 1e+21, "valence_top_at": "zone-boundary point k = (0, 0, 0.5)", "distance_to_the_next_valence_band_eV": 0.0}, "structure": {"cell": {"a": 7.152, "b": 10.04, "c": 8.506, "beta": 107.68}, "sites": [["C", "2a", 0.0219, 0, 0.1265], ["C", "2a", 0.0367, 0.237, 0.6457], ["C", "2a", 0.0569, 0.211, 0.491], ["C", "2a", 0.1103, 0.3781, 0.906], ["C", "2a", 0.139, 0.3419, 0.7406], ["C", "2a", 0.1751, 0.2911, 0.4273], ["C", "2a", 0.2365, 0.9857, 0.1896], ["C", "2a", 0.2617, 0.4199, 0.6781], ["C", "2a", 0.2785, 0.3958, 0.5222], ["C", "2a", 0.3075, 0.4056, 0.0362], ["C", "2a", 0.334, 0.9386, 0.7153], ["C", "2a", 0.3506, 0.5247, 0.124], ["C", "2a", 0.3757, 0.8199, 0.8039], ["C", "2a", 0.4474, 0.3038, 0.0724], ["C", "2a", 0.4706, 0.0413, 0.753], ["H", "2a", 0.0206, 0.6268, 0.5787], ["H", "2a", 0.0579, 0.6748, 0.3068], ["H", "2a", 0.0435, 0.5882, 0.8382], ["H", "2a", 0.0811, 0.1915, 0.9747], ["H", "2a", 0.1352, 0.9515, 0.9402], ["H", "2a", 0.187, 0.2734, 0.3048], ["H", "2a", 0.1954, 0.9507, 0.6189], ["H", "2a", 0.246, 0.6062, 0.098], ["H", "2a", 0.2962, 0.8857, 0.2054], ["H", "2a", 0.2685, 0.7401, 0.7769], ["H", "2a", 0.3227, 0.0616, 0.2705], ["H", "2a", 0.3456, 0.4999, 0.7531], ["H", "2a", 0.3731, 0.4576, 0.4744], ["H", "2a", 0.4167, 0.2111, 0.0035], ["H", "2a", 0.4385, 0.1349, 0.6863], ["O", "2a", 0.0092, 0.2782, 0.9643], ["N", "2a", 0.1413, 0.0295, 0.018]], "relaxed_in": "r²SCAN+rVV10", "starting_structure": "a measured one from the Crystallography Open Database"}, "ground_state": {"method": "r²SCAN+rVV10", "program": "dft", "energy_above_hull_meV_per_atom": 196, "magnetic_order": "none"}, "notes_on_the_results": {"on_the_method": {"known_error": "We have no test on crystals of molecules or on bands as narrow as its electrons' and holes', whose masses depend strongly on the functional, and whose real carriers often hop as small polarons."}}, "run_times": {"this_property": ["r²SCAN+rVV10 single point with band energies, 6 runs (64 atoms, 20 k-points): from 10 s (bands at 1 k-point) to 83 s (bands at 320 k-points) on 16 vCPUs, summing to 4.7 min.", "BoltzTraP2, band interpolation and Boltzmann transport (64 atoms, 15 bands, 399 irreducible k-points): 6 s on 4 vCPUs (AMD EPYC).", "Together these used 75 vCPU-minutes."]}}